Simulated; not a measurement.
{"formula": "SrCaMnS3", "space_group": "Pnma", "property": "altermagnetism and spin splitting", "method": {"name": "r²SCAN", "program": "dft", "known_error": "Its classing of a given order agreed with a second analysis for all 137 antiferromagnets in our tests, so it is as sure as the calculated order and structure."}, "notes": ["The remaining notes are on the crystal's structure and ground state.", "r²SCAN can choose the wrong magnetic order, or give one to a crystal that really has none."], "caution": "The crystal's structure or ground state is in some doubt; see the notes after the results.", "structure": {"cell": {"a": 8.343, "b": 3.991, "c": 16.493}, "sites": [["Sr", "4c", 0.2309, 0.25, 0.0409], ["Ca", "4c", 0.0807, 0.25, 0.7801], ["Mn", "4c", 0.1196, 0.25, 0.3663], ["S", "4c", 0.0205, 0.25, 0.6002], ["S", "4c", 0.1799, 0.25, 0.2264], ["S", "4c", 0.3796, 0.25, 0.4211]], "relaxed_in": "r²SCAN", "starting_structure": "a calculated one from the Open Quantum Materials Database"}, "values": {"is_altermagnet": false, "largest_spin_moment_within_a_sphere_μB": 4.0, "best_other_order_less_best_altermagnet_meV_per_magnetic_atom": -71}, "ground_state": {"method": "r²SCAN", "program": "dft", "energy_above_hull_meV_per_atom": 63, "magnetic_order": "antiferromagnetic"}, "notes_on_the_results": {"notes": ["In the calculated order, spins are opposed in all of the Mn–Mn pairs at 3.99 Å and in half at 5.24 Å. The real crystal's pattern can be another.", "It isn't an altermagnet, since a translation takes one spin's atoms to the other's, which makes the two spins' bands the same at every k-point. Of the orders that were searched, the best altermagnet lies 71 meV per Mn higher. That compares the best order of each sort on the structure and k-points of the search's rougher runs, and so leaves out what each gains by relaxing.", "The remaining notes are on the crystal's structure and ground state.", "Without a U, the gap in r²SCAN of a compound with moments on an open d shell can be several times too narrow."]}}